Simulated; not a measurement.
{"formula": "SrZnGa2", "space_group": "Pnma", "property": "Bader charges", "method": {"name": "r²SCAN, with Bader's analysis of the density", "program": "our DFT code", "known_error": "In our tests on over 100 crystals, our DFT code's and VASP's mean charges of an element differed by 0.01 e in the median, and by about 0.3 e at most, in perchlorates, where our DFT code's match a calculation with all the electrons."}, "notes": ["Sites are numbered by element in the order of the structure's list, and are given only where an element's atoms differ by 0.05 e or more.", "A Bader charge is not an oxidation state: in a salt it's usually smaller, and in an alloy it also counts how the atoms share the space.", "Our own script averages the atoms' charges, and gives any maximum of the density on a bond between two like atoms of a non-metal or metalloid to those atoms.", "Electrons between the atoms, as in an electride, count as an atom's unless the density has a maximum there."], "values": {"mean_charges_e": {"Sr": 1.36, "Zn": -0.21, "Ga": -0.58}, "charges_of_unlike_sites_e": {"Zn1": -0.17, "Zn2": -0.25, "Ga1": -0.64, "Ga2": -0.49, "Ga3": -0.65, "Ga4": -0.52}, "mean_basin_volumes_Å3": {"Sr": 19.9, "Zn": 19.9, "Ga": 24.8}}, "structure": {"cell": {"a": 14.776, "b": 4.298, "c": 11.248}, "sites": [["Sr", "4c", 0.0516, 0.25, 0.2434], ["Sr", "4c", 0.2965, 0.25, 0.0185], ["Zn", "4c", 0.05, 0.25, 0.9493], ["Zn", "4c", 0.3012, 0.25, 0.316], ["Ga", "4c", 0.0211, 0.25, 0.5448], ["Ga", "4c", 0.1129, 0.25, 0.736], ["Ga", "4c", 0.2828, 0.25, 0.728], ["Ga", "4c", 0.3726, 0.25, 0.5296]], "relaxed_in": "r²SCAN", "starting_structure": "a calculated one from the Alexandria database"}, "ground_state": {"method": "r²SCAN", "program": "our DFT code", "energy_above_hull_meV_per_atom": 45, "magnetic_order": "none"}, "run_times": {"this_property": ["Our DFT code, r²SCAN single point with Bader charges (32 atoms, 144 k-points): 84 s on 16 vCPUs (Intel Xeon)."]}}